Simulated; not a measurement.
{"formula": "Gd4FeO4Se4", "space_group": "C2/m", "property": "orbital make-up of the electronic states", "method": {"name": "r²SCAN, with Löwdin's projections of the states", "program": "our DFT code", "known_error": "In our tests on 61 crystals, our DFT code and VASP agreed within 0.05 eV on a centre and 1 point on a share nine times in ten, but another choice of orbitals often changes a share by 10 to 60% of itself, and typically moves a centre by 0.1 eV, or by 0.3 for an early metal's d and 0.7 for a metal's p."}, "notes": ["Our DFT code projects the states on free atoms' orbitals, made orthogonal by Löwdin's method, and our own script averages over energy, so counts and shares are approximate.", "A shell's centre is the mean energy of the middle 80% of its filled states, over all its element's atoms, and its marks are the means around their 10% and 90% points. Its count includes its share of the bonds, so a formally empty shell has one too.", "What a shell has below the lowest energy that is counted, as in the 2s bands of N, O and F, is left out, so its count can be short.", "r²SCAN puts Gd's filled 4f states about 3 eV too high, and its empty ones too low.", "Energies are from the Fermi level, and states are counted down to −12 eV. A shell may have gaps between its marks, so its centre is a mean and needn't be a level. Weight in a distant band can pull a mark far out, and the centre too.", "Densities of states are of both spins, and are converged to about 5%, except beside narrow peaks and in dips. Those at the Fermi level are averaged over about 0.1 eV, so beside a steep edge they take in its tail.", "The rest of the states lies in shells that aren't named, such as most elements' outer s, or in no orbital, as between the atoms. Most metals' empty p shells aren't projected on, so their neighbours' counts and shares take in part of that weight.", "The d shell of Gd is wide enough to take in part of the neighbours' states, so its weight in the filled states and at the Fermi level can be too high.", "These states are calculated without spin–orbit coupling, which would split Gd 4f and Se 4p.", "The remaining notes are on the crystal's structure and ground state.", "Without a U, r²SCAN can turn an insulating sulfide or selenide with moments into a metal, as r²SCAN did GaV₄S₈ in our tests, though most such metals had no gap in HSE06 either.", "r²SCAN can give a metal moments that are too large, or that the real one lacks, and can choose the wrong order."], "caution": "The crystal's structure or ground state is in some doubt; see the notes after the results.", "structure": {"cell": {"a": 15.675, "b": 3.828, "c": 9.905, "beta": 120.04}, "sites": [["Gd", "4i", 0.2186, 0, 0.327], ["Gd", "4i", 0.4816, 0, 0.6855], ["Fe", "2a", 0, 0, 0], ["O", "4i", 0.0469, 0, 0.2211], ["O", "4i", 0.319, 0, 0.5891], ["Se", "4i", 0.1146, 0, 0.6336], ["Se", "4i", 0.3742, 0, 0.9661]], "relaxed_in": "r²SCAN", "starting_structure": "a calculated one from the Open Quantum Materials Database"}, "values": {"filled_shells": {"Gd 5d": {"electrons_per_atom": 1.3, "centre_eV": -3.5, "lower_mark_eV": -5.2, "upper_mark_eV": -1.4}, "Gd 4f": {"electrons_per_atom": 7.1, "centre_eV": -4.17, "lower_mark_eV": -4.6, "upper_mark_eV": -3.6}, "Fe 3d": {"electrons_per_atom": 6.0, "centre_eV": -4.54, "lower_mark_eV": -6.0, "upper_mark_eV": -1.7}, "O 2p": {"electrons_per_atom": 4.9, "centre_eV": -3.77, "lower_mark_eV": -5.2, "upper_mark_eV": -1.9}, "Se 4p": {"electrons_per_atom": 4.6, "centre_eV": -2.01, "lower_mark_eV": -4.0, "upper_mark_eV": -0.6}}, "states_at_the_fermi_level_per_eV_per_atom": 0.18, "mean_states_per_eV_per_atom_in_ranges_from_the_fermi_level": {"−1.5 to 0 eV": 0.45, "−0.3 to 0 eV": 0.25, "0 to 0.3 eV": 0.25, "0 to 1.5 eV": 0.24}, "shares_at_the_fermi_level_percent": {"Se 4p": 81, "Fe 3d": 6, "Gd 5d": 6, "O 2p": 3, "Gd 4f": 1, "the rest": 3}, "states_at_the_fermi_level_per_eV_per_atom_of_its_element": {"Gd 5d": 0.033, "Gd 4f": 0.007, "Fe 3d": 0.14, "O 2p": 0.02, "Se 4p": 0.47}}, "ground_state": {"method": "r²SCAN", "program": "our DFT code", "energy_above_hull_meV_per_atom": 86, "magnetic_order": "antiferromagnetic"}, "notes_on_the_results": {"notes": ["Within 1.5 eV of the Fermi level the density of states, per eV and atom and averaged over about 0.1 eV, is highest (1.10) at the lower end of that range. Unaveraged, it is under 0.002, as in a gap or a very light band, from about +0.38 to +0.68 eV.", "The remaining notes are on the crystal's structure and ground state.", "Started from a learned potential's guess instead, DFT relaxes the crystal into another form, with space group C2/m and 18.58 Å³ per atom, which is 8 meV per atom lower, and which the energy above the hull doesn't count.", "In its magnetic order, a distortion shifts atoms by up to 0.03 Å, which is averaged out in the structure that is given.", "The ground state's Fermi level lies about 0.4 eV below a gap of about 0.3 eV, with 2 holes between them for every 26 atoms."]}, "run_times": {"this_property": ["Our DFT code, r²SCAN single point with density of states (26 atoms, 100 k-points, 648-point k-mesh for the density of states, spin-polarised): 15 min on 16 vCPUs (Intel Xeon)."]}}